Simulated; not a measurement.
{"formula": "CuCr2O5", "space_group": "C2/c", "property": "relaxed structure and formation energy", "method": {"name": "r²SCAN+U (U = 1 eV on Cr)", "program": "dft", "known_error": "On oxides and halides with a U in our tests, it missed measured formation enthalpies by 0.03 eV per atom and volumes by 1% on average. Its competing phases and elements may have used any of our builds. Put on one zero, their energies agreed within 0.13 meV per atom in nine of ten, but about one magnetic run in fifty ended in another state."}, "notes": ["The hull is built from a list of measured and predicted phases of these elements, in the same method. Most of those were relaxed by a learned potential and then loosely by DFT, which in a few left the potential's cell as it was.", "The energies of the metals with a U, and of O₂, F₂ and Cl₂, each have a shift that is fitted to measured formation enthalpies.", "A label such as O1 counts that element's sites, in the structure's order.", "The formation energy is relative to fcc Cu, Cr's fitted energy and O₂'s fitted energy.", "Our list of phases has no other structure of this formula, so none was compared.", "r²SCAN binds monovalent Cu in oxides too weakly against divalent Cu and the metal, by about 0.1 eV for each Cu atom in our test against measurement. So it makes Cu₂O unstable against CuO and Cu, though the real one is stable.", "r²SCAN+U can choose the wrong magnetic order, or give one to a crystal that really has none."], "caution": "Some of these results are doubtful; see the notes after them.", "structure": {"cell": {"a": 10.246, "b": 4.884, "c": 6.991, "beta": 115.08}, "sites": [["Cu", "4a", 0, 0, 0], ["Cr", "8f", 0.1861, 0.4992, 0.3743], ["O", "4e", 0, 0.3896, 0.25], ["O", "8f", 0.1348, 0.159, 0.9409], ["O", "8f", 0.1957, 0.3084, 0.6307]], "relaxed_in": "r²SCAN+U (U = 1 eV on Cr)", "before_relaxation": {"source": "a calculated one from the Open Quantum Materials Database", "space_group": "C2/c", "cell": {"a": 10.295, "b": 4.891, "c": 7.048, "beta": 115.36}, "sites": [["Cu", "4a", 0, 0, 0], ["Cr", "8f", 0.1869, 0.4972, 0.3738], ["O", "4e", 0, 0.3813, 0.25], ["O", "8f", 0.1339, 0.1559, 0.9359], ["O", "8f", 0.1934, 0.3075, 0.6292]]}}, "values": {"formation_energy_eV_per_atom": -1.647, "energy_above_hull_meV_per_atom": 123, "band_gap_eV": 0.0, "states_at_fermi_level_per_eV_per_atom": 0.09, "unenhanced_sommerfeld_coefficient_mJ_per_K2_per_mol_of_atoms": 0.21, "density_g_per_cm3": 5.19, "volume_Å3_per_atom": 9.9, "magnetic_order": "ferrimagnetic", "kind_of_order_is_decided_in_this_method": true, "net_moment_μB_per_formula_unit": 3.0, "dimensions_of_bonding": 3, "is_polar": false, "nearest_neighbours_Å": {"Cu–O": 1.78, "Cr–O": 1.81}, "neighbours": {"Cu": "6 O (2 at 1.78, 2 at 2.36 and 2 at 2.58 Å, the nearest two 180° apart) [2 more O at 2.90 Å]", "Cr": "6 O at 1.81 to 1.98 Å [CrO₆ octahedron, angles 76 to 108°]", "O1": "2 Cr at 1.81 Å (146° apart) and 2 Cu at 2.58 Å", "O2": "1 Cu at 1.78 Å and 2 Cr at 1.87 and 1.91 Å", "O3": "3 Cr (1 at 1.94 and 2 at 1.98 Å) and 1 Cu at 2.36 Å"}, "shortest_distances_of_other_pairs_Å": {"Cu–Cr": 2.95, "Cr–Cr": 2.96, "Cu–Cu": 3.5}, "lowest_mixture_of_other_formulas": [{"formula": "CrO2", "space_group": "P4_2/mnm", "share_of_atoms": 0.75, "formation_energy_eV_per_atom": -2.077, "structure_is_from": "the Materials Project"}, {"formula": "CuO", "space_group": "C2/c", "share_of_atoms": 0.25, "formation_energy_eV_per_atom": -0.845, "structure_is_from": "the Materials Project"}], "energy_above_that_mixture_meV_per_atom": 123}, "notes_on_the_results": {"notes": ["DFT reaches this structure both by itself and after a learned potential has taken the relaxation's first steps. No distortion of lower symmetry was looked for, except any that an order of spins or orbitals brings, so the crystal may be unstable against one.", "The states at the Fermi level are averaged over about 0.1 eV. Its bands overlap so little that this average may be what gives it most of them, so they and the Sommerfeld coefficient are only rough.", "Through its 6 O, Cu shares edges with 4 Cr, and corners with 2 Cu (Cu–O–Cu 85°) and 6 Cr. Through its 6 O, Cr shares edges with 2 Cu and 2 Cr, and corners with 3 Cu and 5 Cr (Cr–O–Cr 123 to 146°).", "Occupations of the d shells' natural orbitals, out of 1 for each spin, with U = 1 eV on Cr: Cr, majority 0.95, 0.86, 0.64, 0.41, 0.38 and minority 0.31, 0.28, 0.15, 0.14, 0.12.", "The electrons with a U may settle in several states, and this is the lowest that a search found in this cell.", "Any gap is under 0.05 eV, as the valence and conduction bands touch or nearly do.", "The crystal comes out as a metal with its U, which suits insulators: a U favours moments, and an order of charges or orbitals that would open a gap can be missed."]}, "run_times": {"relaxation_and_ground_state": ["The learned potential PET-OMat, first guess at the structure, which DFT may not use (16 atoms): 12 s on 4 vCPUs (AMD EPYC).", "r²SCAN+U single point, 12 runs (16 atoms): from 11 s (120 k-points, light settings) to 21 s (60 k-points, spin-polarised) on 4 vCPUs (AMD EPYC), summing to 3.2 min.", "r²SCAN+U single point, 24 runs (spin-polarised): from 4 s (16 atoms, 120 k-points, light settings) to 43 s (32 atoms, 140 k-points) on 16 vCPUs (AMD EPYC), summing to 6.7 min.", "r²SCAN+U search for the lowest filling of the orbitals, 3 runs (16 atoms, 18 k-points, spin-polarised, light settings): 12 to 14 s each on 4 vCPUs (AMD EPYC), summing to 40 s.", "r²SCAN+U relaxation, 4 runs (spin-polarised): from 10 s (16 atoms, 100 k-points, 5 steps) to 30 s (32 atoms, 60 k-points, 7 steps) on 16 vCPUs (AMD EPYC), summing to 93 s.", "r²SCAN+U single point, 3 runs (16 atoms, 60 k-points, spin-polarised): 39 to 43 s each on 4 vCPUs (AMD EPYC), summing to 2.1 min.", "r²SCAN+U single point (16 atoms, 120 k-points, spin-polarised, light settings): 13 s on 16 vCPUs (AMD EPYC).", "r²SCAN+U single point with band energies, 4 runs (16 atoms, 588 k-points, spin-polarised): from 26 s (bands at 38 k-points) to 58 s (bands at 426 k-points) on 16 vCPUs (AMD EPYC), summing to 2.4 min.", "Together these used 3.3 vCPU-hours."]}}